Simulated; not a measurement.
{"formula": "Nb5Ni4P4", "space_group": "I4/m", "property": "optical response and colour of a metal", "method": {"name": "r²SCAN", "program": "dft", "known_error": "In our tests on 21 metals, its reflectance near 633 nm missed the measured one by 4 percentage points in the median, but by 19 to 28 in copper, TiN and AuAl₂, and in an earlier test by 38 in VN."}, "notes": ["The spectrum is that of independent particles, without local fields or spin–orbit coupling. The free electrons' damping isn't calculated, but taken as 0.1 eV. The transitions between bands are smeared by 0.1 eV, and their lifetimes, which would smooth peaks and dips, are left out.", "A reflectance is a flat surface's at normal incidence, and the colour is that of its mirror reflection in daylight. They and ε are means over polarisations. The film is free-standing and has that mean ε, and the sunlight is AM1.5G. The sphere is far smaller than the wavelength, and a value for a range is a mean over photon energy.", "The lowest plasmon is taken as the first energy at which ε₁ rises through zero with an ε₂ under 2, or under 5 if that zero is sharp. The strongest peak of energy loss can lie far higher. Over 8 eV ε₁ often grazes zero, so the plasmon can be many eV wide, and another zero could have counted. Its energy hasn't been tested against measurement."], "values": {"unscreened_plasma_energy_of_free_electrons_eV": 2.41, "least_unscreened_plasma_energy_over_polarisations_eV": 2.31, "polarisation_of_plasmon_and_onset": "along c", "lowest_plasmon_eV": 22.06, "interband_onset_eV": null, "reflectance_percent": {"450 nm": 50, "550 nm": 51, "633 nm": 54, "650 nm": 54}, "permittivity_at_633_nm": {"ε1": 4.1, "ε2": 23}, "interband_ε2": {"0.5 eV": 59, "0.75 eV": 51, "1 eV": 42, "1.25 eV": 33, "1.5 eV": 30, "2 eV": 22, "3 eV": 18, "5 eV": 11}, "colour_CIELAB": {"L*": 77, "a*": 0, "b*": 2, "C*": 2}, "sunlight_absorbed_by_an_opaque_piece_percent": 44, "daylight_through_a_10_nm_film_percent": 21, "width_of_hyperbolic_range_eV": 0.0, "absorption_of_a_small_sphere_in_water_um2_per_um3": {"400 to 700 nm": 12, "700 to 1350 nm": 4.3}, "mean_interband_ε2_from_800_to_2500_nm": 42}, "structure": {"cell": {"a": 9.93, "c": 3.511}, "sites": [["Nb", "2a", 0, 0, 0], ["Nb", "8h", 0.3054, 0.3689, 0], ["Ni", "8h", 0.1097, 0.5845, 0], ["P", "8h", 0.0551, 0.2607, 0]], "relaxed_in": "r²SCAN", "starting_structure": "a calculated one from the Materials Project"}, "ground_state": {"method": "r²SCAN", "program": "dft", "energy_above_hull_meV_per_atom": 0, "magnetic_order": "none"}, "notes_on_the_results": {"notes": ["The free electrons' plasma energy is 2.41 eV (2.3 across c and 2.6 along c). The plasmon is given for light polarised along c, where the crystal conducts best. That polarisation's ε₁ first rises through zero at 0.33 eV, but with an ε₂ of 68 that is too damped to count as a plasmon. The lowest zero that is sharp, or has little loss, is the plasmon at 22.06 eV.", "For light polarised along c, the ε₂ of the transitions between bands is already over 1 at 0.3 eV, the lowest energy that is looked at, so no onset is given. A clear window, in which it stays under 1 just above the plasmon, is looked for only where the plasmon lies under 5 eV.", "The absorption of a small sphere of it in water has no strong, clear peak between 0.5 and 5 eV, but rises to 45 μm² per μm³ by 5 eV. The sphere's plasmon needs ε₁ near −3.5 and a small ε₂.", "From 3.72 eV to 4.89 eV, ε₁ is negative for one polarisation and positive for another, and that is the widest of several such stretches. But to count as hyperbolic it has to be larger in size than ε₂ in both, and no such range is 0.05 eV wide. Within that stretch it comes nearest at 4.08 eV, where ε is −0.95 + 13i across c and 2.4 + 15i along c."]}, "run_times": {"this_property": ["r²SCAN single point with independent-particle optics (13 atoms, 324 k-points, 100 empty bands): 25 min on 4 vCPUs (AMD EPYC)."]}}